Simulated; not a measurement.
{"formula": "ZrZnGa6", "space_group": "Cmmm", "property": "plasma frequency and Fermi velocity", "method": {"name": "r²SCAN", "program": "The DFT code and BoltzTraP2 26.3.1", "known_error": "In our tests on 28 metals, its plasma frequencies missed the measured ones by 13% in the median and were mostly too high, most of all in the magnets Fe and FeSn, at 1.7 and 2.6 times the measured."}, "notes": ["BoltzTraP2 interpolated the bands from 2233 irreducible k-points. The sums over the Fermi surface are at 300 K, without spin–orbit coupling. The plasma frequency is Drude's, unscreened. All electrons are taken to have one mean free path λ, which isn't calculated. Correlations that make electrons heavier are left out.", "These are the figures of the magnetic order that is given, and can change much with that order."], "caution": "The crystal's structure or ground state is in some doubt; see the notes after the results.", "values": {"plasma_frequency_eV": 5.7, "rms_fermi_velocity_1e5_m_per_s": 8.75, "resistivity_times_mean_free_path_1e-16_ohm_m2": 14.2, "lowest_plasma_frequency_eV": 5.36, "highest_plasma_frequency_eV": 6.28, "resistivity_times_mean_free_path_along_best_axis_1e-16_ohm_m2": 11.8, "resistivity_times_mean_free_path_along_worst_axis_1e-16_ohm_m2": 17.0}, "structure": {"cell": {"a": 6.06, "b": 9.351, "c": 4.897}, "sites": [["Zr", "2a", 0, 0, 0], ["Zn", "2b", 0.5, 0, 0], ["Ga", "4e", 0.25, 0.25, 0], ["Ga", "4h", 0.2952, 0, 0.5], ["Ga", "4j", 0, 0.2052, 0.5]], "relaxed_in": "r²SCAN", "starting_structure": "a calculated one from the Alexandria database"}, "ground_state": {"method": "r²SCAN", "program": "dft", "energy_above_hull_meV_per_atom": 137, "magnetic_order": "antiferromagnetic", "kind_of_order_is_decided_in_this_method": false}, "notes_on_the_results": {"notes": ["The plasma frequency is 6.28 eV along b, 5.42 along a and 5.36 along c, with a root mean square of 5.70. On their own k-mesh, these sums have 0.28 states per eV and atom at the Fermi level.", "The resistivity times λ is 11.8 × 10⁻¹⁶ Ω m² along b, 14.8 along c and 17.0 along a, with a harmonic mean of 14.2.", "The remaining notes are on the crystal's structure and ground state.", "The magnetic order is undecided, since the lowest states are too close to rank with confidence. DFT often gives a metal weak moments that the real one lacks, so this one's may not be real."]}, "run_times": {"this_property": ["r²SCAN single point with band energies, 11 runs (16 atoms, 336 k-points, spin-polarised): from 20 s (bands at 60 k-points) to 2.5 min (bands at 744 k-points) on 16 vCPUs, summing to 14 min.", "BoltzTraP2, band interpolation and Boltzmann transport, 5 runs (16 atoms, 14 bands): from 12 s (60 irreducible k-points) to 63 s (2,233 irreducible k-points) on 4 vCPUs (AMD EPYC), summing to 2.2 min.", "Together these used 3.9 vCPU-hours."]}}